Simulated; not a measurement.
{"formula": "CoTeSe", "space_group": "P3m1", "property": "Bader charges", "method": {"name": "r²SCAN+rVV10, with Bader's analysis of the density", "program": "our DFT code", "known_error": "In our tests on over 100 crystals, our DFT code's and VASP's mean charges of an element differed by 0.01 e in the median, and by about 0.3 e at most, in perchlorates, where our DFT code's match a calculation with all the electrons."}, "notes": ["A Bader charge is not an oxidation state: in a salt it's usually smaller, and in an alloy it also counts how the atoms share the space.", "Our own script averages the atoms' charges, and gives any maximum of the density on a bond between two like atoms of a non-metal or metalloid to those atoms.", "Electrons between the atoms, as in an electride, count as an atom's unless the density has a maximum there.", "The values leave out spin–orbit coupling."], "structure": {"cell": {"a": 3.596, "c": 5.375}, "sites": [["Co", "1a", 0, 0, 0], ["Te", "1b", "1/3", "2/3", 0.2674], ["Se", "1c", "2/3", "1/3", 0.7865]], "relaxed_in": "r²SCAN+rVV10", "starting_structure": "a calculated one from the Materials Project"}, "values": {"mean_charges_e": {"Co": 0.31, "Te": 0.06, "Se": -0.37}, "mean_basin_volumes_Å3": {"Co": 11.1, "Te": 26.3, "Se": 22.8}}, "ground_state": {"method": "r²SCAN+rVV10", "program": "our DFT code", "energy_above_hull_meV_per_atom": 54, "magnetic_order": "none"}, "run_times": {"this_property": ["Our DFT code, r²SCAN+rVV10 single point with Bader charges (3 atoms, 4,500 k-points): 33 s on 4 vCPUs (AMD EPYC)."]}}